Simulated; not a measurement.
{"defect": "interstitial H", "place": "0.2 Å into the amorphous Al₂O₃ from interface 2, the C face, (000-1), of 4H-SiC under Al₂O₃", "stack": "Al₂O₃ on 4H-SiC(0001)", "series": ["interstitial H in a stack of Al₂O₃ on 4H-SiC(0001), by its depth at interface 2, the C face, (000-1), of 4H-SiC under Al₂O₃"], "model": "The clean cell has 285 atoms and is 11.1 × 11.1 Å in the plane. It repeats 12 Å of 4H-SiC and 12 Å of amorphous Al₂O₃, with no vacuum. The cell is a periodic stack of 12 Å of 4H-SiC(0001), at its own r²SCAN lattice in the plane, and 12 Å of amorphous Al₂O₃, of about 3.1 g/cm³. The channel's two faces have 13 Si–O, 7 C–Al, 6 C–O, 2 C–H and 2 Si–H bonds. The film has just enough oxygen to close every shell. The learned potentials NEP89 and PET-MAD melted the film and cooled it over about 90 ps, with restraints that kept the faces' chosen bonds, the layers and a small dipole, and kept it from crystallising. It was chosen from several such quenches for a clean gap and a weak field in the channel, in r²SCAN. r²SCAN made and undid 12 defects in it, to let it settle, and relaxed its atoms and its period. A real interface has many local structures, and this is only one model. The disorder of so small a cell leaves a built-in field of about 0.9 V/nm in the film, in HSE06, which shifts its levels with depth.", "method": "Plane-wave PAW DFT in our DFT code, with waves that fade out about a cutoff of 510 eV and end at 561, the one k-point (¼, ¼, ¼) and 0.01 eV of Gaussian smearing. The meta-GGA r²SCAN and the screened hybrid HSE06 each relaxed all the atoms, at a fixed lattice. The learned potential PET-MAD, which knows no charge, relaxed 78 starts near this site and proposed 32 forms. Rough neutral single points, and then the relaxed states' orbitals, suggested which charges could be stable with the Fermi level between about -1.6 and 3.3 eV on HSE06's scale below. No charge past ±4 was tried, nor past ±2 in a cell that differs from the clean one only by an O atom or an added H. r²SCAN relaxed the likeliest forms, and some that were built by rule, with the charge +1, 0 or −1. In each charge that it held, it also relaxed any new form among the lowest two that another learned potential found from those forms and 32 or more distortions. That search had two rounds, whose starts and forms are counted together, repeats included. The second had more and other distortions, and handed up to twice as many forms to r²SCAN. HSE06 relaxed the lowest of them and further starts, with the charge +1 or −1. Each charge's lowest state was then solved again, in every functional, with a free spin and a search for lower electronic states. A charge counts only if it stays at the defect. Its periodic images are removed by this study's own solution of Komsa and Pasquarello's model, with a Gaussian charge and a fitted dipole between layers of calculated permittivity, lined up at the far atoms. As a check, HSE06 relaxed each state again in a cell of twice the area, without that search. A layer's band edges are calculated apart, in the same functional on a k-mesh, and lined up by the potential at its inner atoms. They are the bulk material's, and lack a thin layer's confinement, though a monolayer's are those of the lone sheet. A crystal's have r²SCAN's shift from spin–orbit coupling, which nothing else has, and a glass's lie in the tails of its bands. No energy has vibrations or temperature.", "known_errors": "Against 10 measured levels of dangling bonds at Si and SiC under SiO₂, HSE06 was 0.58 eV off on average (28% of the gap). That failed our check, as it did no better between like cases than predicting no change. On Si its +1/0 levels were on average 0.31 eV too low (28%), and its 0/−1 levels 0.13 eV too high (12%). On SiC those of a C adatom over a second-layer C, which may not be the measured centre, were 2.01 eV too high (62%). On the hollow site, which was tried afterwards, its +1/0 level was 0.43 eV too low (13%), and its 0/−1 level 0.92 eV too high (28%). Against 46 measured levels of main-group defects in bulk crystals, placed in the middle of such stacks' channels, HSE06 gave a value for 43, and was 0.13 eV off on average (7% of the gap). That missed our marks, but beat predicting no change between like cases. Against 24 measured levels of transition metals placed likewise, HSE06 was 0.18 eV off on average (13% of the gap). That passed our check. Against 9 measured levels in insulators, which are less surely assigned, HSE06 gave a value for 7, and was 0.54 eV off on average (8% of the insulator's calculated gap), mostly too low. That missed our marks, but beat predicting no change between like cases. Against 36 measured valence offsets at insulators, HSE06 was 0.73 eV off on average (36% of their size), mostly too low. That missed our marks, but beat predicting no change between like cases. HSE06's isotropic hyperfine couplings were a median of 22% from 9 measured ones. That missed our marks, but beat predicting no change between like cases. This stack's HSE06 barrier for holes from 4H-SiC into amorphous Al₂O₃, at its (0001) face, is 0.25 eV (14%) under one laboratory's measurement. This stack's HSE06 barrier for electrons from 4H-SiC into amorphous Al₂O₃, at its (0001) face, is 0.89 eV (57%) under one laboratory's measurement. A 4×4 k-mesh moved r²SCAN's formation energies of seven defects by up to 0.03 eV (about 1%) in a stack on Si that is 12 Å wide, and a Si vacancy's by 0.18 eV (about 5%) in one of 11 Å. The search for forms had one round unless the method says two, and it can miss a lower one, above all in a glass. After one round, a harder search put some charge over 0.1 eV lower in r²SCAN in 18 of 70 random defects, by 0.55 eV on average (19% of those formation energies) and up to 1.3. After two, a third round did so in 8 of 50 others, by 0.47 eV on average (23% of those formation energies) and up to 1.0. A state with fewer than two unpaired electrons had our DFT code's light search for lower electronic states, and its standard one lowered none of 180 such states. In 139 defects, VASP's r²SCAN levels on the same structures differed by 0.02 eV on average (0.8% of the first layer's HSE06 gap).", "notes": ["In HSE06 these atoms have left their sites in the clean stack, by up to 3.3 Å: in charge +1 and −1, O166. The energies and levels of such a charge include that rearrangement.", "In charge −1 the atoms ended in different forms in HSE06 and r²SCAN, so part of their difference is one of structure.", "In HSE06's charge −1 the stack has rebonded well beyond the defect, and an atom over 5 Å away has moved by over 1 Å. Its energy and levels include that rearrangement.", "A cell of twice the area moves HSE06's energy of charge +1 by +0.33 eV and −1 by +0.37 eV, so the values aren't converged to better than that.", "The defect may have further levels in its own layer's wider gap, since a charge whose orbital lies in the bands of 4H-SiC can't be kept on it here.", "In HSE06 the conduction band of amorphous Al₂O₃ reaches into the gap of 4H-SiC, to 3.01 eV, so a level or a Fermi level over that lies in that band."], "conventions": "Edges, levels and orbitals count from each functional's own valence edge of 4H-SiC, where that layer comes nearest to the defect. A formation energy has the Fermi level there, and exchanges atoms with H₂ molecules. Atoms keep their numbers in the clean stack. The near atoms' places count from the defect's centre, with z across the layers. Each is at its periodic image nearest that, so a bond may cross the cell's edge. An IAO charge is an atom's charge in our DFT code's intrinsic atomic orbitals. A distortion includes any shift of whole layers against each other, which so small a cell can exaggerate.", "band_edges_eV": {"HSE06": {"4H-SiC": {"valence": 0.0, "conduction": 3.13}, "amorphous Al₂O₃": {"valence": -2.43, "conduction": 3.01}}, "HISS": {"4H-SiC": {"valence": 0.0, "conduction": 3.67}, "amorphous Al₂O₃": {"valence": -2.76, "conduction": 3.75}}, "TASK": {"4H-SiC": {"valence": 0.0, "conduction": 2.96}, "amorphous Al₂O₃": {"valence": -2.24, "conduction": 3.87}}, "r²SCAN": {"4H-SiC": {"valence": 0.0, "conduction": 2.6}, "amorphous Al₂O₃": {"valence": -1.99, "conduction": 2.38}}, "G₀W₀ from HSE06, in the bulk crystal, on HSE06's scale, with no like correction to the defect's levels": {"known_error": "G₀W₀'s edges aren't shown to be better than the hybrids'. It has no vertex terms or vibrations, its gap of Si is 1.41 eV, or 26% over the 1.12 measured at room temperature, and a start from r²SCAN made seven crystals' gaps 6 to 15% narrower.", "4H-SiC": {"valence": -0.68, "conduction": 3.01}}}, "lowest held charges as the Fermi level rises through the gap of 4H-SiC": {"HSE06": ["+1", "−1"], "HISS": ["+1", "−1"], "TASK": ["−1"], "r²SCAN": ["+1", "−1"]}, "charge_transition_levels": [{"charges": "+1/−1", "eV": {"HSE06": 0.58, "HISS": 0.95, "TASK": -0.08, "r²SCAN": 0.05}, "against 4H-SiC": {"in the gap": ["HSE06", "HISS", "r²SCAN"], "under the valence edge": ["TASK"]}, "in_HSE06": {"both_charges_can_be_the_lowest": true, "mass_weighted_distortion_angstrom_root_u": 23.3, "note": "The two charges differ in their bonds, so the distortion and any relaxation energy include that rebonding, which may have a barrier.", "from the edges of 4H-SiC, eV": {"over_valence": 0.58, "under_conduction": 2.56}, "from the edges of amorphous Al₂O₃, eV": {"over_valence": 3.0, "under_conduction": 2.43}, "eV in a cell of twice the area": 0.6}}], "charge_states": [{"charge": "+1", "formation_energy_eV": {"HSE06": -1.7, "HISS": -2.14, "r²SCAN": -1.1}, "in_HSE06": {"net_spin_moment_mu_B": 0, "atoms": [{"atom": "H286", "bonds_angstrom": {"C1": 1.096}, "iao_charge": 0.17}, {"atom": "C1", "bonds_angstrom": {"H286": 1.096, "Si30": 1.866, "Si20": 1.872, "Si16": 1.877}, "bond_angles_degrees": [107.0, 108.0, 108.0, 109.9, 110.9, 113.0], "iao_charge": -0.97}, {"atom": "O166", "bonds_angstrom": {"C9": 1.459, "Al245": 1.848, "Al280": 1.9}, "bond_angles_degrees": [99.8, 119.0, 137.3], "iao_charge": -0.63, "iao_charge_in_the_clean_stack": -0.68}, {"atom": "C9", "bonds_angstrom": {"O166": 1.459, "Si25": 1.89, "Si30": 1.892, "Si21": 1.909}, "bond_angles_degrees": [97.2, 108.9, 110.0, 110.5, 113.6, 116.4], "iao_charge": -0.57, "iao_charge_in_the_clean_stack": -1.07}, {"atom": "Al245", "bonds_angstrom": {"O259": 1.791, "O229": 1.793, "O166": 1.848, "O216": 1.888, "O219": 1.991}, "iao_charge": 1.3, "iao_charge_in_the_clean_stack": 1.2}, {"atom": "Al251", "bonds_angstrom": {"O229": 1.835, "O227": 1.872, "O178": 1.909, "O239": 1.997, "O174": 2.042}, "iao_charge": 1.34, "iao_charge_in_the_clean_stack": 1.34}, {"atom": "O178", "bonds_angstrom": {"Al207": 1.793, "Al249": 1.893, "Al251": 1.909}, "bond_angles_degrees": [99.9, 109.2, 150.8], "iao_charge": -0.88, "iao_charge_in_the_clean_stack": -0.9}, {"atom": "Al183", "bonds_angstrom": {"O252": 1.738, "O282": 1.775, "O276": 1.81, "O212": 1.817}, "bond_angles_degrees": [86.5, 89.0, 89.7, 110.9, 144.1, 150.6], "iao_charge": 1.36, "iao_charge_in_the_clean_stack": 1.34}], "new_bonds_angstrom": {"C1–H286": 1.1, "C9–O166": 1.46, "O156–Al248": 2.13, "O166–Al245": 1.85, "O166–Al280": 1.9, "O170–Al244": 2.15, "O178–Al251": 1.91, "O198–Al214": 2.08, "O219–Al245": 1.99, "O239–Al251": 2.0}, "broken_bonds_angstrom": {"C1–O166": 3.47, "C9–Al245": 3.08, "O166–Al251": 4.18, "O178–Al183": 2.83, "Al188–O219": 2.92, "O198–Al280": 2.88, "O239–Al255": 2.72}, "largest_move_of_a_host_atom_angstrom": {"within 5 Å": 3.32, "beyond": 0.91}, "included_correction_for_periodic_images_eV": 0.01, "near_atoms_angstrom": {"H286": [0.0, 0.0, 0.0], "C1": [0.03, -0.04, 1.09], "Si30": [-1.66, -0.57, 1.67], "Si16": [0.44, 1.69, 1.72], "Si20": [1.27, -1.33, 1.66], "O178": [1.22, -1.72, -1.83], "Al251": [-0.05, -0.65, -2.75], "O229": [-1.55, 0.35, -2.37], "O174": [1.24, 0.9, -2.43], "O173": [-1.62, -2.41, -0.41], "O171": [2.95, -0.43, -0.36], "Al263": [2.63, 1.09, -1.29], "O166": [-2.97, 1.05, -0.29], "Al249": [0.06, -3.0, -1.04], "C13": [-0.8, 2.93, 1.09], "C9": [-2.95, 0.71, 1.13], "C15": [-2.03, -2.33, 1.01], "O227": [-0.84, -2.34, -2.66], "Al245": [-3.27, 0.18, -1.89], "Al207": [2.91, -2.07, -1.33], "Si25": [-2.5, 2.42, 1.78], "O259": [-3.84, -1.49, -1.63], "Al280": [-3.38, 2.83, -0.8], "O239": [-0.74, -0.37, -4.61], "Si21": [-4.68, 0.11, 1.68], "O216": [-4.24, 1.79, -2.09], "O282": [2.85, -3.69, -2.36], "O219": [-3.59, -0.01, -3.85], "Al183": [2.0, -3.49, -3.9], "O212": [3.02, -2.03, -4.27], "O252": [0.72, -2.79, -4.84], "O276": [1.95, -5.3, -3.98]}}, "change of HSE06's formation energy in a cell of twice the area, eV": 0.33, "higher_forms_without_the_electronic_search": {"r²SCAN": [{"eV_higher": 0.42, "net_spin_moment_mu_B": 0, "new_bonds_angstrom": {"C13–H286": 1.11, "O166–Al263": 1.81, "Al176–O282": 2.05, "O178–Al251": 1.99, "O256–Al261": 1.9}, "broken_bonds_angstrom": {"C13–Al261": 2.73, "O178–Al183": 2.73, "Al263–O283": 3.35}}, {"eV_higher": 0.61, "net_spin_moment_mu_B": 0, "new_bonds_angstrom": {"O166–H286": 0.98, "O170–Al244": 2.27, "Al176–O282": 2.24, "O178–Al251": 1.87}, "broken_bonds_angstrom": {"O178–Al183": 2.86}}, {"eV_higher": 1.28, "net_spin_moment_mu_B": 0, "new_bonds_angstrom": {"O178–Al251": 1.81, "O229–H286": 0.96}, "broken_bonds_angstrom": {"O178–Al183": 2.49, "O227–Al249": 2.56, "O229–Al251": 2.62}}, {"eV_higher": 1.88, "net_spin_moment_mu_B": 0, "new_bonds_angstrom": {"C1–H286": 1.13, "Si30–H286": 1.69}}]}}, {"charge": "−1", "formation_energy_eV": {"r²SCAN": -0.99}, "in_HSE06": {"net_spin_moment_mu_B": 0, "atoms": [{"atom": "H286", "bonds_angstrom": {"C1": 1.101}, "iao_charge": 0.18}, {"atom": "C1", "bonds_angstrom": {"H286": 1.101, "Si16": 1.887, "Si20": 1.901, "Si30": 1.911}, "bond_angles_degrees": [93.1, 107.0, 110.0, 114.6, 114.8, 114.8], "iao_charge": -0.97}, {"atom": "O166", "bonds_angstrom": {"Al263": 1.844, "Al251": 1.904, "Al207": 1.97, "Al249": 2.078}, "bond_angles_degrees": [87.5, 95.1, 95.9, 97.5, 147.6, 150.2], "iao_charge": -0.88, "iao_charge_in_the_clean_stack": -0.68}, {"atom": "O167", "bonds_angstrom": {"C2": 1.457, "Al263": 1.754}, "bond_angles_degrees": [115.0], "iao_charge": -0.66, "iao_charge_in_the_clean_stack": -0.64}, {"atom": "Al214", "bonds_angstrom": {"O236": 1.795, "O283": 1.803, "O198": 1.99, "C6": 2.032}, "bond_angles_degrees": [77.9, 96.9, 104.6, 105.5, 111.1, 143.9], "iao_charge": 1.2, "iao_charge_in_the_clean_stack": 1.2}, {"atom": "Al207", "bonds_angstrom": {"O170": 1.801, "O178": 1.817, "O237": 1.847, "O171": 1.847, "O166": 1.97}, "iao_charge": 1.29, "iao_charge_in_the_clean_stack": 1.28}, {"atom": "O282", "bonds_angstrom": {"Al270": 1.734, "Al183": 1.817, "Al254": 1.949}, "bond_angles_degrees": [94.5, 113.8, 150.9], "iao_charge": -0.9, "iao_charge_in_the_clean_stack": -0.93}, {"atom": "Al209", "bonds_angstrom": {"O212": 1.751, "O242": 1.813, "O182": 1.832, "O250": 1.853, "O204": 1.865}, "iao_charge": 1.3, "iao_charge_in_the_clean_stack": 1.28}], "new_bonds_angstrom": {"C1–H286": 1.1, "O156–Al248": 2.12, "O166–Al207": 1.97, "O166–Al249": 2.08, "O166–Al263": 1.84, "O170–Al244": 2.13, "Al176–O178": 2.03, "Al195–O283": 1.94, "Al197–O278": 2.19, "O198–Al214": 1.99, "Al208–O230": 2.28, "O239–Al251": 1.88, "Al254–O282": 1.95}, "broken_bonds_angstrom": {"C1–O166": 3.05, "O167–Al214": 3.04, "Al207–O282": 3.49, "Al209–O252": 2.45, "O239–Al255": 2.84, "Al263–O283": 4.27}, "largest_move_of_a_host_atom_angstrom": {"within 5 Å": 1.89, "beyond": 1.35}, "included_correction_for_periodic_images_eV": 0.08, "near_atoms_angstrom": {"H286": [-0.2, -0.11, 0.03], "C1": [0.07, -0.05, 1.1], "Al263": [1.66, 0.43, -0.94], "O166": [1.09, -1.22, -1.53], "Si30": [-1.68, -0.58, 1.66], "Si16": [0.44, 1.69, 1.72], "Si20": [1.28, -1.38, 1.71], "O174": [0.88, 0.98, -2.46], "O173": [-1.56, -2.31, -0.42], "Al251": [-0.19, -2.77], "O229": [-1.75, 0.27, -2.24], "O167": [2.12, 2.01, -0.32], "O171": [2.98, -0.59, -0.21], "C9": [-2.94, 0.59, 0.93], "C13": [-0.78, 2.92, 1.05], "C15": [-1.99, -2.33, 1.0], "C2": [2.18, 2.1, 1.14], "Al249": [0.17, -3.04, -1.15], "Al207": [2.81, -2.12, -1.24], "O178": [1.98, -3.5, -2.08], "O170": [3.88, -3.16, -0.23], "O237": [4.37, -1.54, -2.05], "O212": [2.7, -1.63, -4.06], "O250": [1.79, 0.54, -5.14], "Al183": [2.14, -3.43, -3.94], "Al214": [4.26, 4.04, -1.08], "O283": [4.77, 2.96, -2.43], "C6": [4.29, 4.27, 0.94], "Al209": [2.26, -1.17, -5.69], "O236": [3.2, 5.26, -1.85], "O282": [3.91, -3.78, -4.11], "O182": [0.8, -1.0, -6.79], "O198": [-4.98, 4.65, -1.42], "Al270": [4.58, -4.67, -2.78], "O242": [3.8, -0.59, -6.45], "O204": [2.53, -2.77, -6.6], "Al254": [5.53, -3.88, -5.18]}}, "change of HSE06's formation energy in a cell of twice the area, eV": 0.37, "higher_forms_without_the_electronic_search": {"HSE06": [{"eV_higher": 0.07, "net_spin_moment_mu_B": 0, "new_bonds_angstrom": {"C1–H286": 1.09, "O156–Al248": 2.09, "O166–Al207": 1.8, "O166–Al249": 1.86, "O170–Al244": 2.05, "Al176–O178": 1.98, "O178–Al270": 2.12, "Al197–O278": 2.19, "O239–Al251": 1.98, "Al254–O282": 1.86}, "broken_bonds_angstrom": {"C1–O166": 3.33, "O154–Al274": 2.47, "O159–Al221": 2.56, "O178–Al249": 2.89, "Al207–O282": 3.69, "O239–Al255": 2.65}}], "r²SCAN": [{"eV_higher": 0.03, "net_spin_moment_mu_B": 0, "new_bonds_angstrom": {"C1–H286": 1.1, "O166–Al207": 1.97, "O166–Al249": 2.09, "O166–Al263": 1.85, "O170–Al244": 2.13, "Al176–O178": 2.04, "Al195–O283": 1.96, "Al197–O278": 2.21, "O198–Al214": 2.01, "Al208–O230": 2.25, "O239–Al251": 1.89, "Al254–O282": 1.96}, "broken_bonds_angstrom": {"C1–O166": 3.05, "O167–Al214": 2.98, "Al207–O282": 3.49, "Al209–O252": 2.44, "O239–Al255": 2.84, "Al263–O283": 4.22}}, {"eV_higher": 2.57, "net_spin_moment_mu_B": 0, "new_bonds_angstrom": {"O166–Al263": 1.82, "Al261–H286": 1.62, "Al277–H286": 1.82}, "broken_bonds_angstrom": {"Al263–O283": 3.4}}, {"eV_higher": 2.93, "net_spin_moment_mu_B": 0, "new_bonds_angstrom": {"Al261–H286": 1.64, "Al277–H286": 1.81}}, {"eV_higher": 3.22, "net_spin_moment_mu_B": 0, "new_bonds_angstrom": {"Al245–H286": 1.84, "Al280–H286": 1.75}}, {"eV_higher": 3.31, "net_spin_moment_mu_B": 0, "new_bonds_angstrom": {"O166–Al263": 1.78, "O184–Al210": 2.16, "Al245–H286": 1.69, "Al251–H286": 1.66}, "broken_bonds_angstrom": {"Al263–O283": 3.28}}, {"eV_higher": 4.81, "net_spin_moment_mu_B": 0, "new_bonds_angstrom": {"Si16–H286": 1.77, "Si25–H286": 1.78, "Si30–H286": 1.83}}]}}], "charges_tried_and_not_held": {"r²SCAN": {"0": "a hole lay in the stack's own filled states, wholly or in part"}}, "agreement_of_the_functionals": {"formation_energies_of_one_sign": "2 of 2"}, "run_times": ["r²SCAN relaxation in our DFT code, 27 runs (285 to 286 atoms): 49 to 983 s each on 16 vCPUs (AMD EPYC, AMD EPYC 9755, Intel Xeon, Intel Xeon 6975P-C, Intel Xeon Platinum 8488C).", "search of the defect's forms with the learned potential PET-MAD, 2 runs (286 atoms): 754 to 885 s each on 16 vCPUs (AMD EPYC).", "r²SCAN single point with a search for lower states in our DFT code, 3 runs (285 to 286 atoms): 80 to 106 s each on 16 vCPUs (AMD EPYC).", "r²SCAN rough single points on the proposed forms in our DFT code, 5 runs (286 atoms): 90 to 389 s each on 16 vCPUs (AMD EPYC, Intel Xeon).", "relaxations with a learned potential, and not DFT, 4 runs (286 atoms): 12 to 21 s each on one shared H100.", "HSE06 relaxation in our DFT code, 4 runs (285 to 286 atoms): 221 to 558 s each on 16 vCPUs (AMD EPYC, Intel Xeon).", "HSE06 single point with a search for lower states in our DFT code (285 atoms): 33 s on one H200.", "HSE06 single point with a search for lower states in our DFT code, 2 runs (286 atoms): 478 to 484 s each on 32 vCPUs (AMD EPYC).", "HISS single point with a search for lower states in our DFT code, 2 runs (286 atoms): 789 to 801 s each on 32 vCPUs (AMD EPYC 9755).", "HISS single point with a search for lower states in our DFT code (285 atoms): 75 s on one H200.", "TASK single point with a search for lower states in our DFT code, 3 runs (285 to 286 atoms): 85 to 187 s each on 16 vCPUs (AMD EPYC, AMD EPYC 9755, Intel Xeon).", "HSE06 relaxation in our DFT code (570 atoms): 29 s on one H100.", "HSE06 relaxation in our DFT code, 2 runs (571 atoms): 675 to 957 s each on 32 vCPUs (AMD EPYC)."]}